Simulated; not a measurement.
{"formula": "Sc5Zn2Bi", "space_group": "I4/mcm", "property": "orbital make-up of the electronic states", "method": {"name": "r²SCAN, with Löwdin's projections of the states", "program": "our DFT code", "known_error": "In our tests on 61 crystals, our DFT code and VASP agreed within 0.05 eV on a centre and 1 point on a share nine times in ten, but another choice of orbitals often changes a share by 10 to 60% of itself, and typically moves a centre by 0.1 eV, or by 0.3 for an early metal's d and 0.7 for a metal's p."}, "notes": ["Our DFT code projects the states on free atoms' orbitals, made orthogonal by Löwdin's method, and our own script averages over energy, so counts and shares are approximate.", "A shell's centre is the mean energy of the middle 80% of its filled states, over all its element's atoms, and its marks are the means around their 10% and 90% points. Its count includes its share of the bonds, so a formally empty shell has one too.", "In our tests against measurement (in arXiv:1505.05245 and arXiv:2007.11150), r²SCAN put the d states of Zn and Cd 1.6 to 3.2 eV too high.", "Energies are from the Fermi level, and states are counted down to −17 eV. A shell may have gaps between its marks, so its centre is a mean and needn't be a level. Weight in a distant band can pull a mark far out, and the centre too.", "Densities of states are of both spins, and are converged to about 5%, except beside narrow peaks and in dips. Those at the Fermi level are averaged over about 0.1 eV, so beside a steep edge they take in its tail.", "The rest of the states lies in shells that aren't named, such as most elements' outer s, or in no orbital, as between the atoms. Most metals' empty p shells aren't projected on, so their neighbours' counts and shares take in part of that weight.", "The d shell of Sc is wide enough to take in part of the neighbours' states, so its weight in the filled states and at the Fermi level can be too high.", "These states are calculated without spin–orbit coupling, which would split Bi 6p."], "values": {"filled_shells": {"Sc 3d": {"electrons_per_atom": 2.0, "centre_eV": -1.42, "lower_mark_eV": -4.3, "upper_mark_eV": -0.3}, "Zn 3d": {"electrons_per_atom": 9.9, "centre_eV": -7.29, "lower_mark_eV": -7.4, "upper_mark_eV": -7.2}, "Bi 6s": {"electrons_per_atom": 1.7, "centre_eV": -11.78, "lower_mark_eV": -11.9, "upper_mark_eV": -9.9}, "Bi 6p": {"electrons_per_atom": 4.0, "centre_eV": -3.41, "lower_mark_eV": -4.7, "upper_mark_eV": -1.7}}, "states_at_the_fermi_level_per_eV_per_atom": 0.71, "mean_states_per_eV_per_atom_in_ranges_from_the_fermi_level": {"−1.5 to 0 eV": 0.79, "−0.3 to 0 eV": 0.43, "0 to 0.3 eV": 1.26, "0 to 1.5 eV": 1.05}, "shares_at_the_fermi_level_percent": {"Sc 3d": 84, "Zn 3d": 1, "Bi 6p": 1, "the rest": 15}, "states_at_the_fermi_level_per_eV_per_atom_of_its_element": {"Sc 3d": 0.96, "Zn 3d": 0.027, "Bi 6s": 0.005, "Bi 6p": 0.035}}, "structure": {"cell": {"a": 7.558, "c": 12.164}, "sites": [["Sc", "4c", 0, 0, 0], ["Sc", "16l", 0.1536, 0.6536, 0.1428], ["Zn", "8h", 0.3622, 0.8622, 0], ["Bi", "4a", 0, 0, 0.25]], "relaxed_in": "r²SCAN", "starting_structure": "a calculated one from the Alexandria database"}, "ground_state": {"method": "r²SCAN", "program": "our DFT code", "energy_above_hull_meV_per_atom": 13, "magnetic_order": "none"}, "notes_on_the_results": {"notes": ["Within 1.5 eV of the Fermi level the density of states, per eV and atom and averaged over about 0.1 eV, is highest (1.49) at +0.55 eV. It stays above half of that from +0.03 to +1.13 eV. Within 1.5 eV of the Fermi level it is lowest (0.38) at −0.30 eV."]}, "run_times": {"this_property": ["Our DFT code, r²SCAN single point with density of states (16 atoms, 6×6×6 k-mesh, 11×11×11 k-mesh for the density of states): 37 s on 16 vCPUs (AMD EPYC)."]}}